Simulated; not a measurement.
{"formula": "CaGaSbO5", "space_group": "C2/c", "property": "Seebeck coefficient against doping and temperature", "of": {"carriers": "electrons"}, "method": {"name": "Boltzmann equation at a constant relaxation time, on r²SCAN's bands with spin–orbit coupling", "program": "The DFT code and BoltzTraP2 26.3.1", "known_error": "In our only tests with gaps over 1 eV in r²SCAN, on three oxides and TiCoSb, whose gaps reach 2.2 eV, it fell short of all 14 measured coefficients, typically by a third."}, "notes": ["BoltzTraP2 interpolated the bands from 205 k-points that symmetry leaves distinct, and misses further points near the edges by about 1 meV.", "Each mass is that of one parabolic band with as many electrons and the same conductivity or Seebeck coefficient.", "The values without an axis are for grains of all orientations side by side. In so low a symmetry the axes are the conductivity's principal ones, which are found anew at each doping and temperature.", "While one sign of carrier conducts, the coefficient depends on how the relaxation time changes with energy, and not on its length. The second set of values has scattering in proportion to the density of states, which in doped crystals missed measurements by more, nearly always falling short, and sometimes had the wrong sign.", "The highest power factor is sought among the dopings of 10¹⁷ to 10²¹ per cm³ that give the coefficient the carriers' own sign, and leave the Fermi level within 0.5 eV of the gap.", "Doping only moves the Fermi level in the static crystal's bands, which is crude at 10²¹ per cm³. Phonon drag and polarons are left out, and whether the crystal can be so doped or so heated isn't calculated.", "The remaining notes are on the crystal's structure and ground state.", "The gap in r²SCAN is typically 20 to 30% too narrow, by our tests."], "caution": "Some of these results are doubtful; see the notes after them.", "values": {"net_doping_per_cm3": [1e+18, 1e+19, 1e+20, 1e+21], "seebeck_coefficient_microvolt_per_K": {"300 K": [-362, -176, -51, null], "600 K": [-452, -259, -97, null], "900 K": [-506, -311, -135, null]}, "seebeck_coefficient_with_scattering_by_density_of_states_microvolt_per_K": {"300 K": [-312, -135, -30, null], "600 K": [-402, -211, -62, null], "900 K": [-454, -260, -91, null]}, "seebeck_coefficient_by_axis_microvolt_per_K": {"best conducting": {"300 K": [-362, -176, -51, null], "600 K": [-452, -259, -98, null], "900 K": [-506, -310, -136, null]}, "second": {"300 K": [-362, -176, -51, null], "600 K": [-453, -259, -97, null], "900 K": [-507, -312, -134, null]}, "third": {"300 K": [-362, -176, -51, null], "600 K": [-452, -258, -97, null], "900 K": [-506, -310, -134, null]}}, "conductivity_over_relaxation_time_1e18_per_ohm_m_s": {"300 K": [0.077, 0.76, 7.0, null], "600 K": [0.074, 0.73, 6.9, null], "900 K": [0.071, 0.71, 6.7, null]}, "conductivity_over_relaxation_time_by_axis_1e18_per_ohm_m_s": {"best conducting": {"300 K": [0.078, 0.77, 7.1, null], "600 K": [0.075, 0.74, 7.0, null], "900 K": [0.072, 0.72, 6.8, null]}, "second": {"300 K": [0.077, 0.76, 7.1, null], "600 K": [0.074, 0.74, 7.0, null], "900 K": [0.072, 0.72, 6.8, null]}, "third": {"300 K": [0.075, 0.74, 6.8, null], "600 K": [0.072, 0.72, 6.7, null], "900 K": [0.069, 0.69, 6.5, null]}}, "fermi_level_above_the_conduction_band_bottom_eV": {"300 K": [-0.04, 0.03, 0.21, null], "600 K": [-0.14, -0.01, 0.19, null], "900 K": [-0.26, -0.08, 0.17, null]}, "conductivity_mass_in_electron_masses": {"300 K": [0.37, 0.37, 0.4, null], "600 K": [0.38, 0.38, 0.41, null], "900 K": [0.4, 0.4, 0.42, null]}, "seebeck_mass_in_electron_masses": {"300 K": [0.36, 0.36, 0.37, null], "600 K": [0.36, 0.36, 0.37, null], "900 K": [0.37, 0.37, 0.38, null]}, "highest_power_factor_over_relaxation_time_1e10_W_per_m_K2_s": {"300 K": 2.5, "600 K": 6.8, "900 K": 12}, "doping_at_that_power_factor_per_cm3": {"300 K": 2e+19, "600 K": 5e+19, "900 K": 1e+20}, "seebeck_coefficient_at_that_power_factor_microvolt_per_K": {"300 K": -131, "600 K": -136, "900 K": -135}, "gap_of_these_bands_eV": 3.25}, "structure": {"cell": {"a": 6.73, "b": 9.093, "c": 7.323, "beta": 114.33}, "sites": [["Ca", "4e", 0, 0.333, 0.25], ["Ga", "4e", 0, 0.6858, 0.25], ["Sb", "4a", 0, 0, 0], ["O", "4e", 0, 0.0781, 0.25], ["O", "8f", 0.1069, 0.2011, 0.6037], ["O", "8f", 0.1917, 0.4472, 0.9219]], "relaxed_in": "r²SCAN", "starting_structure": "a calculated one from the Alexandria database"}, "ground_state": {"method": "r²SCAN", "program": "dft", "energy_above_hull_meV_per_atom": 0, "magnetic_order": "none"}, "notes_on_the_results": {"notes": ["The bands have a gap of 3.25 eV, against a gap of 3.25 eV without spin–orbit coupling.", "Within 0.3 eV of their bottom, the conduction bands have minima at Γ (one valley).", "A null Seebeck coefficient at one doping is where the Fermi level would lie over 0.5 eV beyond the gap, which wasn't calculated."]}, "run_times": {"this_property": ["r²SCAN+SOC single point with band energies, 3 runs (16 atoms, 48 k-points): from 12 s (bands at 60 k-points) to 62 s (bands at 133 k-points) on 16 vCPUs, summing to 98 s.", "BoltzTraP2, band interpolation and Boltzmann transport (16 atoms, 11 bands, 205 irreducible k-points): 4 s on 4 vCPUs (AMD EPYC).", "BoltzTraP2, band interpolation and search for valleys (16 atoms, 11 bands, 205 irreducible k-points): 2 s on 4 vCPUs (AMD EPYC).", "Together these used 27 vCPU-minutes."]}}